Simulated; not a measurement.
{"formula": "Sc6NbO12", "space_group": "R-3", "property": "phonon spectrum", "method": {"name": "harmonic phonons by finite displacements in r²SCAN", "program": "The DFT code for the forces and phonopy 4.13 for the interpolation, with our own scripts for the force constants and sums", "known_error": "In our tests on crystals that r²SCAN makes magnetic metals, the highest optical frequency at Γ, without any longitudinal shift, was typically 4% from the measured one and at worst 19% (12 crystals), but it gave a stable ferromagnet (hcp Co) a large imaginary mode in two programs."}, "notes": ["The force constants are from frozen waves at 4 distinct wavevectors, on a superlattice that is at least 12 Å across.", "The electrons are smeared by 0.15 eV, which weakens any anomaly that comes from the Fermi surface.", "The sums over the modes are given whether or not the crystal survives to each temperature, and leave out anharmonicity, thermal expansion, the electrons' part and the spins' part.", "The k-points can move a metal's low modes far: in our tests a denser mesh raised one by half in one metal, and made a large imaginary one real in another.", "The spectrum is that of this magnetic state, and weak moments that the real metal lacks could hide an instability.", "An instability that the Fermi surface causes between the calculated wavevectors could be missed, as could a weak one to a uniform strain.", "The Debye temperature is that of a Debye spectrum with the same mean frequency, and can lie far from the usual one, which rests on the sound waves.", "The dispersion's lines are in the reciprocal axes of the conventional cell, and run from Γ up to the wave that doubles the primitive cell. A point with * is interpolated, which is least sure for the lowest branches, and can make a real mode imaginary.", "Wavevectors q are in the reciprocal axes of the conventional cell. After ≡ comes the shortest equivalent one.", "The remaining notes are on the crystal's structure and ground state.", "Without a U, r²SCAN can turn an insulating oxide or halide with moments into a metal.", "r²SCAN can give a metal moments that are too large, or that the real one lacks, and can choose the wrong order."], "caution": "Some of these results are doubtful; see the notes after them.", "values": {"has_imaginary_modes": false, "highest_frequency_cm-1": 757, "optical_frequencies_at_gamma_cm-1": [122, 122, 129, 155, 155, 158, 172, 172, 180, 201, 222, 222, 233, 233, 254, 258, 267, 267, 287, 293, 293, 304, 304, 315, 315, 315, 340, 355, 355, 361, 371, 371, 385, 397, 397, 398, 430, 431, 431, 446, 446, 467, 507, 532, 533, 533, 545, 545, 578, 586, 586, 640, 640, 757], "frequencies_at_zone_boundary_cm-1": {"q = (0, 1/2, 1) ≡ (1/2, 1/2, 0)": [51, 52, 100, 111, 116, 123, 148, 150, 154, 161, 174, 200, 205, 216, 218, 238, 240, 244, 250, 260, 266, 273, 275, 286, 300, 302, 314, 319, 321, 331, 331, 343, 353, 360, 370, 371, 391, 401, 414, 419, 436, 455, 465, 465, 469, 483, 488, 524, 546, 547, 550, 553, 574, 590, 628, 644, 747], "q = (0, 0, 3/2) ≡ (0, 1, 1/2)": [59, 59, 70, 108, 108, 110, 123, 167, 167, 184, 184, 197, 197, 213, 213, 222, 243, 243, 247, 247, 256, 259, 279, 279, 291, 291, 302, 302, 314, 320, 324, 324, 369, 369, 379, 391, 407, 408, 408, 428, 428, 431, 452, 452, 496, 504, 518, 535, 535, 539, 539, 572, 583, 583, 630, 630, 738], "q = (1/2, 0, 1/2)": [62, 93, 100, 102, 116, 132, 136, 150, 158, 160, 182, 189, 190, 211, 213, 232, 238, 238, 252, 261, 279, 285, 288, 294, 298, 299, 309, 321, 328, 334, 348, 351, 359, 362, 375, 382, 384, 396, 408, 421, 423, 438, 455, 467, 483, 488, 498, 500, 535, 541, 547, 555, 584, 614, 620, 649, 754]}, "dispersion_cm-1": {"(ζ, 0, 0)": {"ζ = 0": [0, 0, 0, 122, 122, 129, 155, 155, 158, 172, 172, 180, 201, 222, 222, 233, 233, 254, 258, 267, 267, 287, 293, 293, 304, 304, 315, 315, 315, 340, 355, 355, 361, 371, 371, 385, 397, 397, 398, 430, 431, 431, 446, 446, 467, 507, 532, 533, 533, 545, 545, 578, 586, 586, 640, 640, 757], "ζ = 3/4*": [56, 83, 90, 108, 118, 126, 130, 140, 157, 172, 174, 199, 207, 216, 218, 237, 240, 249, 251, 262, 266, 268, 280, 289, 299, 301, 307, 312, 326, 329, 331, 335, 350, 362, 365, 377, 400, 404, 410, 425, 431, 442, 454, 466, 474, 491, 506, 519, 533, 543, 548, 557, 575, 596, 628, 644, 747], "ζ = 3/2": [51, 52, 100, 111, 116, 123, 148, 150, 154, 161, 174, 200, 205, 216, 218, 238, 240, 244, 250, 260, 266, 273, 275, 286, 300, 302, 314, 319, 321, 331, 331, 343, 353, 360, 370, 371, 391, 401, 414, 419, 436, 455, 465, 465, 469, 483, 488, 524, 546, 547, 550, 553, 574, 590, 628, 644, 747]}, "(ζ, ζ, 0)": {"ζ = 0": [0, 0, 0, 122, 122, 129, 155, 155, 158, 172, 172, 180, 201, 222, 222, 233, 233, 254, 258, 267, 267, 287, 293, 293, 304, 304, 315, 315, 315, 340, 355, 355, 361, 371, 371, 385, 397, 397, 398, 430, 431, 431, 446, 446, 467, 507, 532, 533, 533, 545, 545, 578, 586, 586, 640, 640, 757], "ζ = 1/3*": [45, 61, 93, 104, 125, 138, 145, 151, 157, 166, 175, 181, 211, 215, 218, 229, 236, 246, 250, 259, 268, 274, 280, 291, 295, 301, 315, 316, 323, 336, 342, 348, 356, 367, 371, 382, 388, 400, 406, 417, 434, 450, 461, 464, 467, 481, 497, 524, 539, 546, 550, 562, 570, 612, 622, 646, 749], "ζ = 1/2": [51, 52, 100, 111, 116, 123, 148, 150, 154, 161, 174, 200, 205, 216, 218, 238, 240, 244, 250, 260, 266, 273, 275, 286, 300, 302, 314, 319, 321, 331, 331, 343, 353, 360, 370, 371, 391, 401, 414, 419, 436, 455, 465, 465, 469, 483, 488, 524, 546, 547, 550, 553, 574, 590, 628, 644, 747]}, "(0, 0, ζ)": {"ζ = 0": [0, 0, 0, 122, 122, 129, 155, 155, 158, 172, 172, 180, 201, 222, 222, 233, 233, 254, 258, 267, 267, 287, 293, 293, 304, 304, 315, 315, 315, 340, 355, 355, 361, 371, 371, 385, 397, 397, 398, 430, 431, 431, 446, 446, 467, 507, 532, 533, 533, 545, 545, 578, 586, 586, 640, 640, 757], "ζ = 3/4*": [91, 91, 102, 121, 121, 122, 130, 143, 143, 167, 167, 195, 195, 210, 224, 240, 240, 241, 263, 263, 273, 273, 275, 303, 303, 311, 318, 318, 323, 334, 338, 338, 351, 351, 351, 379, 401, 401, 406, 423, 423, 430, 460, 460, 477, 492, 519, 519, 525, 549, 549, 561, 571, 571, 640, 640, 753], "ζ = 3/2": [59, 59, 70, 108, 108, 110, 123, 167, 167, 184, 184, 197, 197, 213, 213, 222, 243, 243, 247, 247, 256, 259, 279, 279, 291, 291, 302, 302, 314, 320, 324, 324, 369, 369, 379, 391, 407, 408, 408, 428, 428, 431, 452, 452, 496, 504, 518, 535, 535, 539, 539, 572, 583, 583, 630, 630, 738]}}, "density_of_states": {"bin_width_cm-1": 40, "percent_of_modes": [0, 3, 5, 7, 6, 8, 9, 11, 9, 8, 7, 6, 4, 8, 3, 3, 1, 0, 2]}, "mean_frequency_cm-1": 340, "mean_frequency_by_element_cm-1": {"Sc": 238, "Nb": 152, "O": 406}, "debye_temperature_of_the_mean_frequency_K": 651, "widest_gap_cm-1": 89, "branch_groups": [{"branches": 56, "range_cm-1": [0, 649], "kinetic_energy_percent": {"O": 63, "Sc": 32}}, {"branches": 1, "range_cm-1": [738, 757], "kinetic_energy_percent": {"O": 100}}], "zero_point_energy_meV_per_atom": 63.1, "vibrational_free_energy_meV_per_atom": {"50 K": 63, "100 K": 62, "200 K": 53, "298 K": 37, "600 K": -48, "1000 K": -218}, "vibrational_entropy_J_per_K_mol_atoms": {"50 K": 1.0, "100 K": 4.1, "200 K": 12.0, "298 K": 19.1, "600 K": 34.4, "1000 K": 46.6}, "isochoric_heat_capacity_J_per_K_mol_atoms": {"50 K": 2.3, "100 K": 7.4, "200 K": 15.6, "298 K": 19.6, "600 K": 23.4, "1000 K": 24.4}, "isochoric_specific_heat_at_298_K_J_per_g_K": 0.672, "mean_on_site_force_constant_N_per_m": {"Sc": 175, "Nb": 166, "O": 177}, "rms_displacement_along_one_axis_at_298_K_Å": {"Sc": 0.082, "Nb": 0.085, "O": 0.09}, "rms_displacement_along_one_axis_at_0_K_Å": {"Sc": 0.045, "Nb": 0.039, "O": 0.058}, "rms_displacement_by_axis_at_298_K_Å": {"Sc": {"c": 0.079, "perpendicular to c": 0.084}, "Nb": {"c": 0.075, "perpendicular to c": 0.089}, "O": {"c": 0.085, "perpendicular to c": 0.093}}}, "structure": {"cell": {"a": 9.28, "c": 8.731}, "sites": [["Sc", "18f", 0.0352, 0.2516, 0.642], ["Nb", "3a", 0, 0, 0], ["O", "18f", 0.0263, 0.1935, 0.8803], ["O", "18f", 0.026, 0.2146, 0.394]], "relaxed_in": "r²SCAN", "starting_structure": "a calculated one from the Alexandria database"}, "ground_state": {"method": "r²SCAN", "program": "dft", "energy_above_hull_meV_per_atom": 72, "magnetic_order": "ferromagnetic", "kind_of_order_is_decided_in_this_method": false}, "notes_on_the_results": {"notes": ["The zone's boundary is listed only where a wave doubles the cell. The softest mode there has 62% of its kinetic energy on Sc and 38% on O, and moves the atoms mostly perpendicular to c.", "It's calculated as a metal, without LO–TO splitting, so if the real crystal has a gap, the top of each band of modes may be too low.", "The forces are those of its calculated ferromagnetic order at 0 K.", "The remaining notes are on the crystal's structure and ground state.", "The magnetic order is undecided, since no order with opposed spins was tried.", "The ground state's Fermi level lies about 0.2 eV below a gap of about 4.0 eV, with 1 hole between them for every 19 atoms."]}, "run_times": {"this_property": ["r²SCAN single point, 92 runs (spin-polarised): from 16 s (19 atoms, 160 k-points) to 1.8 min (38 atoms, 80 k-points) on 16 vCPUs, summing to 1.7 h.", "phonopy, phonon spectrum and thermal properties from given force constants (19 atoms): 2 s on 4 vCPUs (AMD EPYC).", "phonopy, phonon density of states from given force constants (19 atoms): 2 s on 4 vCPUs (AMD EPYC).", "phonopy, phonon dispersion from given force constants (19 atoms): 2 s on 4 vCPUs (AMD EPYC).", "Together these used 27 vCPU-hours."]}}